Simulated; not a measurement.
{"material": "amorphous Be₀.₇Mg₀.₃O₁ on GaN", "family": "amorphous insulators on GaN and silicon carbide", "design": {"channel": "GaN", "host": "Be", "guest": "Mg", "share": 0.3, "nitrogen": 0}, "what": "one cell of amorphous Be₀.₇Mg₀.₃O₁", "formula": "Be51Mg22O73", "method": "Quenched from the melt with the learned potential PET-MAD, which also gave the vibrations, and relaxed with its cell in r²SCAN (our DFT code). The gap with vibrations is from one snapshot, so its difference from the gap at rest is noisy. A gap is at Γ. It passes over one filled level for every 20 anions, and up to as many empty ones that are spread over fewer than ten atoms. The optical permittivity is from r²SCAN in VASP.", "check_against_measurements": {"summary": "Barriers for holes were compared with 18 photoemission values from three groups, mostly of simple oxides on GaN. A change of insulator within one group's values was 0.63 eV off, against 1.03 eV for predicting no change, but among the metal oxides alone it was hardly better than predicting no change. Barriers for electrons failed the same check (1.6 eV off, no better than no change), and oxynitrides, the interface's own dipole and the other properties are unchecked.", "properties": {"barrier for holes": {"bar": "missed, with an error in a change of 0.63 eV, where 0.5 was allowed and predicting no change gives 1.03", "least_change_taken_as_resolved": "0.65 eV"}}, "failed": {"barrier for electrons": "an error in a change of 1.63 eV, against a bar of 0.50 and 1.60 for predicting no change"}}, "known_limit": "Against 12 measured cases on GaN and SiC, ten of this method's conduction edges were within about 0.8 eV, as often high as low. MgO's was about 3 eV too low, and that of an oxide of Al and Ti 1.5 eV too high. So a change in the barrier for electrons between insulators was no better than predicting none.", "caveats": ["By our own rule, a cell is partly crystallised if its cations' strongest Bragg peak is over half a perfect crystal's. Glassy ones have 0.15 to 0.4 of it, and some lie between.", "The hybrid's gaps of these glasses can miss those of real films by about 2 eV either way. Silica's is 9.9 eV against a measured 8.9 (Afanas'ev and Stesmans, 2000), and MgO's barriers on GaN are 2.3 eV for holes and 0.1 for electrons, against a measured 1.2 and 2.8 (Supardan and colleagues, 2019)."], "quench_ps": 14.4, "partly_crystallised": false, "density_g_cm3": 2.623, "optical_permittivity_zz": 2.716, "gap_ev": {"r2scan": 4.795, "hse06": 5.874, "dielectric_dependent_pbe0": 7.779, "dielectric_dependent_pbe0_with_vibrations": 7.361}, "cations": {"Be": {"anions_around": 3.608, "median_bond_angstrom": 1.61}, "Mg": {"anions_around": 4.591, "median_bond_angstrom": 2.03}}, "largest_force_left_ev_angstrom": 0.031, "structure_from_learned_potential": {"lattice_angstrom": [[11.122, 0.0, 0.0], [0.0, 11.122, 0.0], [0.0, 0.0, 11.122]], "sites_fractional": [["O", 0.6174, 0.1588, 0.4857], ["O", 0.4855, 0.9608, 0.4601], ["Be", 0.0918, 0.6257, 0.5928], ["O", 0.6713, 0.9718, 0.3232], ["Be", 0.0105, 0.659, 0.3632], ["O", 0.7632, 0.6933, 0.933], ["Be", 0.3133, 0.6132, 0.5463], ["Be", 0.0895, 0.9836, 0.0684], ["Be", 0.6723, 0.8367, 0.2738], ["O", 0.9804, 0.3432, 0.7993], ["Be", 0.89, 0.1323, 0.0694], ["O", 0.5267, 0.4619, 0.278], ["Be", 0.237, 0.4901, 0.7324], ["O", 0.1921, 0.2304, 0.2356], ["Be", 0.7153, 0.6443, 0.4161], ["Be", 0.0121, 0.0057, 0.4659], ["O", 0.0339, 0.1169, 0.1003], ["O", 0.9645, 0.5827, 0.8697], ["O", 0.9562, 0.9012, 0.9778], ["O", 0.2831, 0.4831, 0.2556], ["O", 0.3207, 0.1287, 0.8], ["Be", 0.2497, 0.0817, 0.6892], ["Mg", 0.8969, 0.8702, 0.1582], ["O", 0.5608, 0.1708, 0.8519], ["Be", 0.5937, 0.034, 0.4203], ["Be", 0.7405, 0.3756, 0.0647], ["O", 0.6279, 0.7258, 0.3464], ["Be", 0.5214, 0.283, 0.9214], ["Be", 0.1694, 0.7527, 0.184], ["O", 0.5157, 0.0054, 0.692], ["Be", 0.4065, 0.8703, 0.9427], ["O", 0.4907, 0.589, 0.89], ["Be", 0.5776, 0.2537, 0.5919], ["O", 0.8532, 0.1218, 0.9304], ["O", 0.4288, 0.9359, 0.2198], ["Mg", 0.8923, 0.8071, 0.513], ["Be", 0.4881, 0.6344, 0.027], ["Be", 0.5724, 0.2083, 0.1433], ["Be", 0.2749, 0.5819, 0.1511], ["O", 0.8897, 0.6289, 0.0985], ["Mg", 0.5348, 0.2872, 0.353], ["Mg", 0.0754, 0.3484, 0.6503], ["Mg", 0.6847, 0.1445, 0.9643], ["Mg", 0.7851, 0.1224, 0.5456], ["O", 0.866, 0.4879, 0.6407], ["O", 0.4512, 0.2393, 0.658], ["O", 0.1719, 0.9866, 0.9534], ["Mg", 0.4975, 0.7708, 0.4611], ["Be", 0.1832, 0.1326, 0.3323], ["Mg", 0.9496, 0.169, 0.2576], ["Mg", 0.4879, 0.6086, 0.7186], ["O", 0.4077, 0.3542, 0.8885], ["Be", 0.5054, 0.8575, 0.7468], ["Mg", 0.7035, 0.7377, 0.6946], ["O", 0.2457, 0.5184, 0.872], ["Be", 0.8842, 0.9588, 0.6847], ["Be", 0.0627, 0.2065, 0.5031], ["O", 0.2061, 0.7082, 0.5715], ["O", 0.1288, 0.3322, 0.4786], ["Be", 0.8612, 0.5805, 0.9654], ["Be", 0.3765, 0.9526, 0.3552], ["O", 0.403, 0.3615, 0.435], ["O", 0.3436, 0.541, 0.6539], ["O", 0.3143, 0.722, 0.1955], ["O", 0.0498, 0.1168, 0.3881], ["Be", 0.3066, 0.7038, 0.3368], ["O", 0.8405, 0.2669, 0.1012], ["Be", 0.8585, 0.5868, 0.5347], ["Be", 0.7267, 0.4583, 0.6681], ["O", 0.666, 0.2133, 0.2526], ["Be", 0.6277, 0.5145, 0.2035], ["O", 0.2589, 0.1935, 0.0274], ["O", 0.6882, 0.3384, 0.6075], ["O", 0.1097, 0.7872, 0.8255], ["Be", 0.3617, 0.2831, 0.7662], ["O", 0.2831, 0.0598, 0.3869], ["O", 0.1113, 0.91, 0.4577], ["Be", 0.9205, 0.0079, 0.8987], ["Mg", 0.1287, 0.6344, 0.9213], ["O", 0.6039, 0.0666, 0.1015], ["Be", 0.2874, 0.0742, 0.9441], ["Be", 0.7517, 0.6762, 0.0924], ["O", 0.098, 0.8828, 0.1804], ["Be", 0.1994, 0.7978, 0.4592], ["O", 0.4004, 0.998, 0.9935], ["O", 0.8784, 0.3153, 0.3334], ["O", 0.3275, 0.8256, 0.4054], ["Be", 0.4011, 0.4816, 0.3618], ["O", 0.9971, 0.5307, 0.2834], ["O", 0.9906, 0.0096, 0.7788], ["O", 0.3877, 0.8265, 0.8165], ["O", 0.1335, 0.6351, 0.1052], ["Mg", 0.923, 0.7603, 0.8502], ["O", 0.8387, 0.0481, 0.177], ["O", 0.3774, 0.5431, 0.0605], ["O", 0.0926, 0.353, 0.0478], ["O", 0.4383, 0.2318, 0.1892], ["Be", 0.1292, 0.2251, 0.0927], ["Mg", 0.4155, 0.4064, 0.1569], ["Be", 0.0671, 0.847, 0.3196], ["O", 0.4757, 0.7837, 0.0366], ["Be", 0.2188, 0.0161, 0.5062], ["O", 0.2955, 0.9631, 0.619], ["Mg", 0.9101, 0.1808, 0.7574], ["Be", 0.0838, 0.9168, 0.8728], ["Be", 0.3794, 0.5046, 0.9201], ["O", 0.1669, 0.1322, 0.588], ["O", 0.2393, 0.3401, 0.7231], ["Be", 0.6493, 0.997, 0.7457], ["Be", 0.7751, 0.3015, 0.2347], ["Be", 0.9657, 0.4922, 0.7569], ["Mg", 0.2985, 0.2969, 0.5493], ["O", 0.7477, 0.4394, 0.1991], ["O", 0.6346, 0.879, 0.8196], ["O", 0.9877, 0.646, 0.5055], ["Be", 0.4094, 0.8151, 0.1571], ["Be", 0.0073, 0.589, 0.1557], ["Mg", 0.8391, 0.3635, 0.5043], ["Mg", 0.6475, 0.8248, 0.9842], ["O", 0.526, 0.7643, 0.6375], ["O", 0.1458, 0.7188, 0.3374], ["Mg", 0.1398, 0.4002, 0.312], ["O", 0.3788, 0.6135, 0.4243], ["Mg", 0.6577, 0.5492, 0.9019], ["O", 0.7286, 0.8097, 0.1444], ["Mg", 0.2481, 0.811, 0.7175], ["Mg", 0.9408, 0.354, 0.9693], ["O", 0.6088, 0.3053, 0.0338], ["Be", 0.3083, 0.2039, 0.1568], ["O", 0.6212, 0.5991, 0.0915], ["O", 0.9367, 0.7925, 0.329], ["Be", 0.4335, 0.9767, 0.5853], ["O", 0.9362, 0.2283, 0.5784], ["Be", 0.4749, 0.0097, 0.1094], ["O", 0.8973, 0.9838, 0.5322], ["Be", 0.8611, 0.465, 0.2992], ["O", 0.7918, 0.4516, 0.9588], ["Be", 0.4677, 0.1248, 0.7574], ["O", 0.768, 0.0573, 0.708], ["O", 0.0973, 0.5235, 0.6833], ["O", 0.6576, 0.5587, 0.7257], ["Mg", 0.2117, 0.3444, 0.9174], ["O", 0.7612, 0.6941, 0.5345], ["O", 0.8625, 0.8218, 0.7], ["O", 0.7955, 0.5235, 0.4124], ["Be", 0.7029, 0.0653, 0.2189]]}, "structure_after_r2scan": {"lattice_angstrom": [[11.057, 0.032, -0.068], [0.032, 10.989, 0.011], [-0.068, 0.011, 11.266]], "sites_fractional": [["O", 0.6169, 0.1585, 0.4833], ["O", 0.4908, 0.9568, 0.4591], ["Be", 0.0915, 0.6278, 0.5934], ["O", 0.6748, 0.9705, 0.3224], ["Be", 0.0101, 0.6591, 0.3625], ["O", 0.7613, 0.693, 0.934], ["Be", 0.3144, 0.6101, 0.5441], ["Be", 0.0963, 0.9868, 0.0766], ["Be", 0.6725, 0.8354, 0.2704], ["O", 0.9767, 0.344, 0.7987], ["Be", 0.8908, 0.1315, 0.0716], ["O", 0.5292, 0.4613, 0.2742], ["Be", 0.2309, 0.4886, 0.7338], ["O", 0.1933, 0.2323, 0.2361], ["Be", 0.7161, 0.6458, 0.4124], ["Be", 0.0316, 0.0189, 0.4945], ["O", 0.0351, 0.1182, 0.1035], ["O", 0.9636, 0.5837, 0.8704], ["O", 0.9495, 0.8966, 0.9753], ["O", 0.2872, 0.4815, 0.2542], ["O", 0.316, 0.1256, 0.7959], ["Be", 0.2438, 0.077, 0.6833], ["Mg", 0.8982, 0.8658, 0.1557], ["O", 0.5593, 0.17, 0.8528], ["Be", 0.5968, 0.0321, 0.4183], ["Be", 0.7404, 0.3776, 0.0664], ["O", 0.6259, 0.7231, 0.3407], ["Be", 0.5176, 0.2817, 0.923], ["Be", 0.1694, 0.7524, 0.1878], ["O", 0.5177, 0.0072, 0.6893], ["Be", 0.4049, 0.8726, 0.9433], ["O", 0.4873, 0.5881, 0.8872], ["Be", 0.573, 0.2557, 0.5882], ["O", 0.8538, 0.1251, 0.9323], ["O", 0.4293, 0.9364, 0.219], ["Mg", 0.893, 0.8127, 0.5084], ["Be", 0.4861, 0.6339, 0.0242], ["Be", 0.5734, 0.207, 0.1434], ["Be", 0.2758, 0.5814, 0.151], ["O", 0.8904, 0.6285, 0.0978], ["Mg", 0.5387, 0.2831, 0.3513], ["Mg", 0.0701, 0.3492, 0.6497], ["Mg", 0.6845, 0.1455, 0.9659], ["Mg", 0.7871, 0.1235, 0.5455], ["O", 0.8641, 0.4917, 0.6396], ["O", 0.4491, 0.2442, 0.6608], ["O", 0.1708, 0.9846, 0.9597], ["Mg", 0.4996, 0.7672, 0.4605], ["Be", 0.1854, 0.1367, 0.3361], ["Mg", 0.9495, 0.1642, 0.2604], ["Mg", 0.4843, 0.6008, 0.7164], ["O", 0.4017, 0.3515, 0.8902], ["Be", 0.5038, 0.8581, 0.7478], ["Mg", 0.7013, 0.7365, 0.6902], ["O", 0.2443, 0.5226, 0.8681], ["Be", 0.8857, 0.9585, 0.6857], ["Be", 0.0649, 0.2107, 0.501], ["O", 0.21, 0.7062, 0.5726], ["O", 0.1405, 0.3329, 0.485], ["Be", 0.8614, 0.5803, 0.9657], ["Be", 0.3789, 0.952, 0.3537], ["O", 0.4152, 0.363, 0.4356], ["O", 0.3405, 0.5227, 0.6445], ["O", 0.3157, 0.7211, 0.1975], ["O", 0.0524, 0.1208, 0.3895], ["Be", 0.3074, 0.7018, 0.3365], ["O", 0.8395, 0.2665, 0.103], ["Be", 0.8587, 0.5902, 0.5336], ["Be", 0.7262, 0.4586, 0.6666], ["O", 0.6681, 0.2118, 0.2515], ["Be", 0.6287, 0.5172, 0.2021], ["O", 0.2567, 0.195, 0.029], ["O", 0.686, 0.3394, 0.6045], ["O", 0.1105, 0.7882, 0.8251], ["Be", 0.3534, 0.2756, 0.7707], ["O", 0.2856, 0.0593, 0.3873], ["O", 0.1128, 0.9073, 0.4562], ["Be", 0.9177, 0.0076, 0.9], ["Mg", 0.1279, 0.6374, 0.9246], ["O", 0.6056, 0.0648, 0.1011], ["Be", 0.285, 0.0741, 0.9461], ["Be", 0.7509, 0.6759, 0.0891], ["O", 0.0989, 0.8841, 0.1836], ["Be", 0.2011, 0.7948, 0.4583], ["O", 0.4013, 0.0015, 0.9941], ["O", 0.8782, 0.3142, 0.3343], ["O", 0.3287, 0.8243, 0.4044], ["Be", 0.4079, 0.4808, 0.3581], ["O", 0.9988, 0.5292, 0.2834], ["O", 0.9897, 0.0093, 0.7836], ["O", 0.3864, 0.8316, 0.8176], ["O", 0.1337, 0.6353, 0.1068], ["Mg", 0.9194, 0.7614, 0.8487], ["O", 0.8402, 0.045, 0.1757], ["O", 0.3748, 0.5424, 0.0575], ["O", 0.0887, 0.3561, 0.0458], ["O", 0.4389, 0.2273, 0.1894], ["Be", 0.1276, 0.2289, 0.0947], ["Mg", 0.4193, 0.4048, 0.1529], ["Be", 0.0654, 0.8507, 0.3228], ["O", 0.4726, 0.7835, 0.036], ["Be", 0.2235, 0.0079, 0.5011], ["O", 0.3009, 0.9619, 0.6146], ["Mg", 0.9097, 0.1807, 0.756], ["Be", 0.0824, 0.9163, 0.8771], ["Be", 0.3768, 0.5041, 0.9193], ["O", 0.1425, 0.1061, 0.5856], ["O", 0.2313, 0.3369, 0.7286], ["Be", 0.6503, 0.9988, 0.7458], ["Be", 0.7765, 0.3015, 0.2337], ["Be", 0.9637, 0.4939, 0.7583], ["Mg", 0.3154, 0.3428, 0.564], ["O", 0.7499, 0.4417, 0.1987], ["O", 0.6342, 0.8791, 0.8188], ["O", 0.9884, 0.6484, 0.5047], ["Be", 0.41, 0.8143, 0.1569], ["Be", 0.0084, 0.5857, 0.1556], ["Mg", 0.8345, 0.3663, 0.5012], ["Mg", 0.6464, 0.8276, 0.9833], ["O", 0.5186, 0.7618, 0.6386], ["O", 0.1471, 0.7162, 0.3381], ["Mg", 0.1458, 0.3997, 0.3162], ["O", 0.3804, 0.6106, 0.4249], ["Mg", 0.6563, 0.5493, 0.9002], ["O", 0.7271, 0.8096, 0.1427], ["Mg", 0.2475, 0.813, 0.7178], ["Mg", 0.9365, 0.3471, 0.9667], ["O", 0.6051, 0.3062, 0.0353], ["Be", 0.3076, 0.2025, 0.1574], ["O", 0.6191, 0.5979, 0.0882], ["O", 0.9358, 0.7914, 0.3274], ["Be", 0.4386, 0.9748, 0.5823], ["O", 0.9372, 0.2352, 0.5764], ["Be", 0.4745, 0.0116, 0.1104], ["O", 0.9059, 0.9875, 0.5404], ["Be", 0.8634, 0.465, 0.2991], ["O", 0.7906, 0.4504, 0.9591], ["Be", 0.4673, 0.1251, 0.7553], ["O", 0.7685, 0.0597, 0.7075], ["O", 0.0946, 0.5252, 0.6837], ["O", 0.6558, 0.5579, 0.726], ["Mg", 0.2078, 0.3462, 0.9191], ["O", 0.7583, 0.6987, 0.5302], ["O", 0.8603, 0.8204, 0.6982], ["O", 0.7981, 0.5256, 0.4108], ["Be", 0.7051, 0.0627, 0.2179]]}, "run_times": ["r²SCAN and HSE06 on the channel's crystal in our DFT code (4 atoms): 11 s on 16 vCPUs (Intel Xeon).", "melt, quench and vibrations of the glass with PET-MAD, 6 runs (146 atoms): 2,640 to 3,391 s each on 4 vCPUs (AMD EPYC).", "r²SCAN relaxation of the glass in our DFT code, 6 runs (146 atoms): 229 to 534 s each on 16 vCPUs (AMD EPYC, Intel Xeon).", "levels of the glass in our DFT code, once with HSE06 and twice with dielectric-dependent PBE0, 6 runs (146 atoms): 226 to 505 s each on 16 vCPUs (AMD EPYC, Intel Xeon).", "melt and quench of the insulator on the channel with PET-MAD, 10 runs (331 atoms): 996 to 1,962 s each on 16 vCPUs (AMD EPYC, Intel Xeon).", "r²SCAN relaxation of the stack in our DFT code, 10 runs (421 atoms): 362 to 646 s each on 16 vCPUs (AMD EPYC, Intel Xeon)."]}